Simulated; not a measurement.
{"compound": "Os(C7H7O)(C5H5)", "formula": "C12H12OOs", "g_per_mol": 362.5, "ligands_with_charges_guessed_from_their_bond_lengths": {"C7H7O": "CC([O-])=C1C=CC=C1, bound by 5 C in the start", "C5H5": "c1cc[cH-]c1, bound by 5 C in the start"}, "crystal": "This packing is hypothetical. The start is the measured structure of Ru(C7H7O)(C5H5) (at 100 K, Leusmann et al., 2014, doi:10.1021/ic500367y; COD 4338088), with its Ru replaced by Os. A real crystal of the compound, if there is one, may pack or join in another way, which would probably make it less volatile. As it's used here, it's in P2_1/c and is made of molecules, with 4 C12H12OOs in a primitive cell.", "method": "Plane-wave PAW DFT in VASP 6.6.1, at 520 eV, without spin–orbit coupling. rev-vdW-DF2 relaxed the crystal, with its cell and in its starting symmetry unless a mode at Γ proved clearly unstable, and the free molecule. r²SCAN-D4, r²SCAN+rVV10 and, in all but the dearest crystals, PBE0-D4 are single points on those structures. The compound is taken to stay this crystal and to evaporate whole: melting, other crystal forms, the loss of a ligand and decomposition weren't calculated, so a value doesn't show that it can be sublimed. Each molecule is in a cube that keeps it over 9 Å from its images, with a dipole correction. The crystal's k-mesh is 3×2×2 for its energies, in a primitive cell of 5.7×12.5×13.5 Å, and repeats over at least 10.5 Å for its relaxation. PBE0's exact exchange is cut off at 7 Å in both phases. No larger or smaller molecule was tried in the vapour. Every method shares rev-vdW-DF2's harmonic vibrations. The crystal has no thermal expansion or disorder, which overstates the entropy of sublimation and the pressure. The gas is ideal, with one conformer and any mirror image. Above its melting point the real pressure is the liquid's, which is lower. The vibrations come from finite differences, of 0.007 Å in the gas and 0.007 Å in the crystal, in a cell of 208 atoms at one k-point, with Phonopy and no dipole–dipole correction. Imaginary modes count as real, and none as under 8 cm⁻¹. By our own approximation, each group that can turn has a weak further spring, so that its entropy tends to a free rotor's and doesn't grow without limit.", "known_errors": ["In a check against measurements, rev-vdW-DF2 met our marks for enthalpies and temperatures, but missed our mark for changes between like compounds. They're mostly halides, carbonyls, cyclopentadienyls and β-diketonates, with no amide or alkoxide. Some vibrations, single points and gases' shapes were redone after its first scores.", "On 69 measured crystals the enthalpy's mean error was 13% in rev-vdW-DF2, 13% in r²SCAN-D4, 19% in r²SCAN+rVV10 and 11% in PBE0-D4, with biases of +8%, +3%, +17% and +3%. Part of that is the measurements', as two of one compound differ by 13% on average, in the 39 that have several. In rev-vdW-DF2 the change between 92 like pairs was off by 14 kJ/mol (81% of its mean size), with the right sign in 40 of the 53 changes of 10 kJ/mol or more.", "On 29, the kelvins at which a measured pressure is reached were off by 8%, 12%, 8% and 12%, in that order of methods, and the pressures by a mean 1.0, 1.6, 1.0 and 1.7 powers of ten. For the 16 metal-organics, hypothetical packings included, log10 of the calculated pressure over the measured one averaged +1.2, +1.9, +0.1 and +2.4, and 9 M(acac)3's entropies of sublimation were 12 to 20% too high, which r²SCAN+rVV10's high enthalpies offset.", "Hypothetical packings were off by 24% in 25 enthalpies and 15% in 6 temperatures, in rev-vdW-DF2. The worst temperature, ZrBr4's, was off by -44%.", "A second DFT program, our DFT code, repeated 44 early crystals' static energies on the same structures. It differed by a mean 1.5% in r²SCAN+rVV10, but was always lower in rev-vdW-DF2: by 4 to 7% for compounds with carbon, and by up to 18% for halides.", "In small crystals, 680 eV (six tested) or finer grids (five) moved the static energies by 0.6% at most. Another 3 Å on the least vacuum and the mesh's least repeat (eleven) moved them by up to 0.3%, or 2% in SbI3. A larger cell for the vibrations moved six crystals' entropies by up to 1.6%, and their lowest optical modes by up to 7%, but in 39 whose first cell had forces of over 0.04 eV/Å it moved the entropy by up to 6%, and in 17 of those a low mode by 10 to 58%. ", "For a random 30 early molecules of over 35 atoms, a longer search of the gas's shapes, from another seed, gained at most 0.6 kJ/mol (0.3% of the static energy). "], "spin": {"net_unpaired_electrons": "0", "about": "No other spin of the crystal's own molecule was calculated."}, "sublimation": [{"change": "Os(C7H7O)(C5H5), crystal → Os(C7H7O)(C5H5), gas", "static_energy_kJ_per_mol": {"rev-vdW-DF2": 115.8, "r²SCAN-D4": 107.4, "r²SCAN+rVV10": 122.2, "PBE0-D4": 106.5, "range": "15.7 kJ/mol, 14% of their mean size"}, "enthalpy_at_298_K_kJ_per_mol": {"rev-vdW-DF2": 109.5, "r²SCAN-D4": 101.0, "r²SCAN+rVV10": 115.9, "PBE0-D4": 100.1, "range": "15.8 kJ/mol, 15% of their mean size"}, "entropy_at_298_K_and_1_bar_J_per_mol_K": 221, "zero_point_change_kJ_per_mol": -4.5}], "vapour_pressure_over_the_crystal": {"°C": [25, 75, 125, 175], "log10_Pa": {"r²SCAN-D4": [-1.2, 1.4, 3.2, 4.7], "r²SCAN+rVV10": [-3.8, -0.9, 1.3, 3.0], "PBE0-D4": [-1.0, 1.5, 3.4, 4.8]}, "K_at_which_it_is_133_Pa_(1_Torr)": {"rev-vdW-DF2": 398, "r²SCAN-D4": 367, "r²SCAN+rVV10": 421, "PBE0-D4": 363, "range": "58 K, 15% of their mean size"}}, "parts_of_the_first_static_energy_kJ_per_mol": {"parting_the_rigid_molecules_in_rev-vdW-DF2": 120.2, "their_relaxing_in_the_gas_in_rev-vdW-DF2": -4.4, "the_D4_term_of_r²SCAN-D4": 58.5, "the_D4_term_of_PBE0-D4": 100.4}, "in_rev-vdW-DF2": {"mean_bonds_Å": {"relaxed_crystal": {"Os–C": 2.2}, "gas": {"Os–C": 2.196}}, "crystal": {"density_g_per_cm3": 2.49, "short_contacts_between_molecules_Å": {"O···H": 2.34, "C···H": 2.71, "H···H": 2.19, "Os···C": 4.19}, "lowest_optical_modes_at_Γ_cm-1": "11 21 24 41 44 47 48 49 50 50 57 59", "space_group": "P2_1/c", "hall_symbol": "-P 2ybc", "cell_Å_and_degrees": [12.52, 13.493, 5.724, 90.0, 90.29, 90.0], "fractional_sites": "Os 0.7035 0.4981 0.2450; O 0.9083 0.6063 0.7014; C 0.8861 0.6226 0.4927; C 0.9722 0.6419 0.3154; C 0.6422 0.3461 0.2025; C 0.7424 0.3422 0.3275; C 0.6620 0.3888 0.9760; C 0.8238 0.3818 0.1773; C 0.7742 0.4107 0.9611; C 0.6221 0.6409 0.1806; C 0.5899 0.6039 0.4057; C 0.7358 0.6542 0.1833; C 0.6832 0.5955 0.5508; C 0.7743 0.6271 0.4144; H 0.0474 0.6089 0.3767; H 0.9834 0.7230 0.2998; H 0.9515 0.6130 0.1411; H 0.5658 0.3187 0.2659; H 0.7544 0.3125 0.5023; H 0.6035 0.4016 0.8383; H 0.9084 0.3901 0.2199; H 0.8140 0.4460 0.8145; H 0.5698 0.6557 0.0321; H 0.5088 0.5855 0.4587; H 0.7841 0.6795 0.0376; H 0.6863 0.5717 0.7326"}, "gas": {"Os(C7H7O)(C5H5)": {"search": "The learned potential OrbMol-v2 relaxed 24 shaken starts, with any groups turned, and no other isomer tried. DFT relaxed the shape that it has in the crystal's start, and the potential's lowest. They ended within 0.3 kJ/mol. One ring was then turned halfway to its next atom and it was relaxed again, which gained under 0.3 kJ/mol, if anything.", "ligand_atoms_at_bonding_distance": "Os has 10 C", "dipole_D": 3.74, "symmetry_within_0.3_Å": {"symmetry_number": 1, "is_chiral": true}, "lowest_modes_cm-1": "32 64 70 118 144 155 187 330 354 368 384 405", "structure_Å": "Os -0.258 -0.069 -0.317; O 1.881 -0.482 2.921; C 1.499 0.496 2.275; C 2.409 1.681 2.018; C 0.633 -1.809 -1.324; C 1.569 -0.719 -1.361; C -0.549 -1.402 -2.035; C 0.968 0.362 -2.094; C -0.342 -0.059 -2.511; C -1.792 1.229 0.585; C -1.991 -0.120 1.046; C -0.486 1.657 1.000; C -0.814 -0.533 1.752; C 0.126 0.566 1.736; H 3.433 1.422 2.310; H 2.073 2.542 2.619; H 2.380 1.985 0.960; H 0.796 -2.773 -0.847; H 2.557 -0.715 -0.907; H -1.438 -2.007 -2.197; H 1.430 1.323 -2.310; H -1.045 0.526 -3.098; H -2.510 1.824 0.026; H -2.884 -0.719 0.887; H -0.052 2.638 0.824; H -0.636 -1.489 2.236"}}}, "run_times": ["r²SCAN single point on a molecule, to choose its spin, in VASP (26 atoms): 48 s on 16 vCPUs (AMD EPYC).", "rev-vdW-DF2 relaxation of a crystal and its cell in VASP (104 atoms): 674 s on 16 vCPUs (AMD EPYC).", "rev-vdW-DF2 force constants of a crystal by finite differences in VASP, 4 runs (208 atoms): 2,661 to 3,243 s each on 32 vCPUs (AMD EPYC, Intel Xeon).", "phonons and free energies from the force constants, in Phonopy (104 atoms): 5 s on 4 vCPUs (AMD EPYC).", "single points on a crystal, up to r²SCAN+rVV10, in VASP (104 atoms): 473 s on 16 vCPUs (AMD EPYC).", "single points on a crystal, up to PBE0, in VASP (104 atoms): 2,991 s on 32 vCPUs (AMD EPYC).", "rev-vdW-DF2 single point on a molecule in its crystal's shape, in VASP (26 atoms): 78 s on 16 vCPUs (Intel Xeon).", "a search of a molecule's shapes, with the learned potential OrbMol-v2 (26 atoms): 56 s on 8 vCPUs (Intel Xeon).", "rev-vdW-DF2 relaxation of a molecule in VASP, 3 runs (26 atoms): 716 to 1,582 s each on 16 vCPUs (AMD EPYC, Intel Xeon).", "rev-vdW-DF2 force constants of a molecule by finite differences in VASP, 3 runs (26 atoms): 1,104 to 1,620 s each on 16 vCPUs (Intel Xeon).", "single points on a molecule, up to r²SCAN+rVV10, in VASP (26 atoms): 209 s on 16 vCPUs (AMD EPYC).", "single points on a molecule, up to PBE0, in VASP (26 atoms): 179 s on 16 vCPUs (AMD EPYC)."]}